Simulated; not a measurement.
{"formula": "Mn5(SO4)(OH)8", "space_group": "P-1", "property": "relaxed structure and formation energy", "method": {"name": "r²SCAN+U (U = 1.7 eV on Mn)", "program": "dft", "known_error": "On oxides and halides with a U in our tests, it missed measured formation enthalpies by 0.03 eV per atom and volumes by 1% on average. Its competing phases and elements may have used any of our builds. Put on one zero, their energies agreed within 0.13 meV per atom in nine of ten, but about one magnetic run in fifty ended in another state."}, "notes": ["The hull is built from a list of measured and predicted phases of these elements, in the same method. Most of those were relaxed by a learned potential and then loosely by DFT, which in a few left the potential's cell as it was.", "The energies of the metals with a U, and of O₂, F₂ and Cl₂, each have a shift that is fitted to measured formation enthalpies.", "The formation energy leaves out zero-point energy, which matters with so much hydrogen.", "A label such as Mn1 counts that element's sites, in the structure's order.", "The formation energy is relative to Mn's fitted energy, H₂ molecules, orthorhombic S₈ and O₂'s fitted energy.", "Our list of phases has no other structure of this formula, so none was compared.", "Its gap is called direct or indirect in the zone of the magnetic cell, which is twice as large as the crystal's primitive cell and folds its bands.", "In our tests on oxides of divalent Mn or Ni, the gap in r²SCAN with a U was mostly too narrow, by up to 1.8 eV.", "r²SCAN+U can choose the wrong magnetic order, or give one to a crystal that really has none."], "structure": {"cell": {"a": 7.588, "b": 8.543, "c": 8.516, "alpha": 98.41, "beta": 102.28, "gamma": 100.97}, "sites": [["Mn", "2i", 0.0176, 0.1818, 0.064], ["Mn", "2i", 0.0151, 0.5859, 0.19], ["Mn", "2i", 0.0115, 0.3067, 0.4471], ["Mn", "2i", 0.3204, 1.007, 0.3629], ["Mn", "2i", 0.2987, 0.111, 0.7509], ["H", "2i", 0.0448, 0.9399, 0.4513], ["H", "2i", 0.2728, 0.5752, 0.4859], ["H", "2i", 0.2764, 0.4482, 0.0834], ["H", "2i", 0.2763, 0.7808, 0.1227], ["H", "2i", 0.2797, 0.0409, 0.0171], ["H", "2i", 0.2883, 0.2853, 0.3115], ["H", "2i", 0.2849, 0.4015, 0.7133], ["H", "2i", 0.4465, 0.7424, 0.3884], ["S", "2i", 0.3988, 0.7332, 0.8407], ["O", "2i", 0.1447, 0.548, 0.4257], ["O", "2i", 0.1429, 0.4264, 0.057], ["O", "2i", 0.1485, 0.9232, 0.5297], ["O", "2i", 0.1734, 0.8109, 0.1617], ["O", "2i", 0.1711, 0.0432, 0.9342], ["O", "2i", 0.1837, 0.1978, 0.3065], ["O", "2i", 0.1778, 0.3115, 0.6941], ["O", "2i", 0.1898, 0.6929, 0.7969], ["O", "2i", 0.4629, 0.7371, 0.0182], ["O", "2i", 0.4674, 0.8957, 0.8028], ["O", "2i", 0.463, 0.6085, 0.743], ["O", "2i", 0.4859, 0.1475, 0.5997]], "relaxed_in": "r²SCAN+U (U = 1.7 eV on Mn)", "before_relaxation": {"source": "a calculated one from the Materials Project", "space_group": "P-1", "cell": {"a": 7.725, "b": 8.695, "c": 8.71, "alpha": 99.05, "beta": 103.36, "gamma": 99.09}, "sites": [["Mn", "2i", 0.005, 0.1788, 0.0637], ["Mn", "2i", 0.0059, 0.5874, 0.1857], ["Mn", "2i", 0.0142, 0.3106, 0.446], ["Mn", "2i", 0.3047, 0.9938, 0.3736], ["Mn", "2i", 0.3056, 0.1026, 0.7638], ["H", "2i", 0.0358, 0.931, 0.4662], ["H", "2i", 0.2651, 0.5771, 0.4701], ["H", "2i", 0.2679, 0.4352, 0.0954], ["H", "2i", 0.2766, 0.776, 0.1314], ["H", "2i", 0.2818, 0.0502, 0.034], ["H", "2i", 0.2828, 0.2708, 0.3085], ["H", "2i", 0.2858, 0.3932, 0.7173], ["H", "2i", 0.4777, 0.7489, 0.393], ["S", "2i", 0.3971, 0.7324, 0.8484], ["O", "2i", 0.1349, 0.5463, 0.4214], ["O", "2i", 0.1356, 0.4197, 0.062], ["O", "2i", 0.1465, 0.9176, 0.5398], ["O", "2i", 0.1722, 0.806, 0.1672], ["O", "2i", 0.1747, 0.0465, 0.9457], ["O", "2i", 0.1783, 0.1897, 0.3067], ["O", "2i", 0.1802, 0.3057, 0.6952], ["O", "2i", 0.1898, 0.6929, 0.8007], ["O", "2i", 0.458, 0.7425, 0.0264], ["O", "2i", 0.4614, 0.8896, 0.8083], ["O", "2i", 0.4656, 0.6058, 0.7595], ["O", "2i", 0.4782, 0.1387, 0.6009]]}}, "values": {"formation_energy_eV_per_atom": -1.566, "energy_above_hull_meV_per_atom": 3, "band_gap_eV": 2.61, "gap_is_direct": false, "least_direct_gap_eV": 2.65, "density_g_per_cm3": 3.24, "volume_Å3_per_atom": 9.99, "magnetic_order": "antiferromagnetic", "kind_of_order_is_decided_in_this_method": true, "net_moment_μB_per_formula_unit": 0.0, "dimensions_of_bonding": 3, "is_polar": false, "nearest_neighbours_Å": {"H–O": 0.96, "S–O": 1.47, "Mn–O": 2.1}, "neighbours": {"Mn1 and Mn2": "6 O (5 at 2.14 to 2.18 and 1 at 2.47 to 2.62 Å) [MnO₆ octahedron, uneven bonds, angles 78 to 106°]", "Mn3 and Mn4": "6 O at 2.15 to 2.47 Å [MnO₆ octahedron, uneven bonds, angles 78 to 102°]", "Mn5": "6 O at 2.10 to 2.47 Å [MnO₆ octahedron, uneven bonds, angles 80 to 104°]", "H1, H5 and H6": "1 O at 0.97 Å, facing 1 O at 2.06 to 2.11 Å (O–H···O 133 to 164°)", "H2 and H3": "1 O at 0.96 Å, facing 1 O at 2.30 to 2.38 Å (O–H···O 143°)", "H4 and H7": "1 O at 0.97 Å, facing 1 O at 1.89 to 1.96 Å (O–H···O 168 to 171°)", "H8": "1 O at 0.96 Å, facing 1 O at 2.67 Å (O–H···O 146°)", "S": "4 O at 1.47 to 1.51 Å", "O1, O2, O3, O4, O5, O6, O7 and O12": "1 H at 0.96 to 0.97 Å and 3 Mn at 2.10 to 2.23 Å", "O8": "1 S at 1.51 Å and 3 Mn (1 at 2.30, 1 at 2.47 and 1 at 2.62 Å)", "O9": "1 S at 1.48 Å and 1 Mn at 2.38 Å (S–O–Mn 140°)", "O10": "1 S at 1.49 Å and 2 Mn at 2.47 Å", "O11": "1 S at 1.47 Å"}, "shortest_distances_of_other_pairs_Å": {"Mn–Mn": 3.08}, "lowest_mixture_of_other_formulas": [{"formula": "Mn(OH)2", "space_group": "P-3m1", "share_of_atoms": 0.577, "formation_energy_eV_per_atom": -1.47, "structure_is_from": "the Materials Project"}, {"formula": "Mn2(SO4)(OH)2", "space_group": "C2/c", "share_of_atoms": 0.423, "formation_energy_eV_per_atom": -1.705, "structure_is_from": "the Materials Project"}], "energy_above_that_mixture_meV_per_atom": 3}, "measured": ["Measured: density 3.199 g/cm³ (triclinic, X-ray density from cell, X-ray diffraction)."], "notes_on_the_results": {"notes": ["DFT reaches this structure both by itself and after a learned potential has taken the relaxation's first steps. No distortion of lower symmetry was looked for, except any that an order of spins or orbitals brings, so the crystal may be unstable against one.", "Through its 6 O, each Mn shares edges with 2 to 5 Mn, and corners with 2 to 5 Mn (Mn–O–Mn 120 to 136°) and 1 to 2 S. Through its 4 O, S shares corners with 6 Mn.", "The relaxed crystal is itself among the listed phases, one from the Materials Project, and the Materials Project or the COD lists a sample in its space group.", "Occupations of the d shells' natural orbitals, out of 1 for each spin, with U = 1.7 eV on Mn: Mn1, majority 1.00 × 3, 0.99 × 2 and minority 0.10, 0.08, 0.03, 0.02 × 2; Mn2, majority 1.00 × 3, 0.99 × 2 and minority 0.10, 0.08, 0.03, 0.02 × 2; Mn3, majority 1.00 × 3, 0.99 × 2 and minority 0.10, 0.08, 0.03, 0.02, 0.01; Mn4, majority 1.00 × 3, 0.99 × 2 and minority 0.10, 0.07, 0.03, 0.02 × 2. Other sites are left out."]}, "run_times": {"relaxation_and_ground_state": ["The learned potential PET-OMat, first guess at the structure, which DFT may not use (52 atoms): 21 s on 4 vCPUs (AMD EPYC).", "r²SCAN+U single point, 59 runs (spin-polarised): from 7 s (52 atoms, 18 k-points, light settings) to 2.1 min (104 atoms, 48 k-points) on 16 vCPUs (AMD EPYC), summing to 21 min.", "r²SCAN+U relaxation, 4 runs (spin-polarised): from 27 s (52 atoms, 18 k-points, 7 steps) to 2.8 min (104 atoms, 48 k-points, 6 steps) on 16 vCPUs (AMD EPYC), summing to 5.2 min.", "r²SCAN+U single point with band energies, 2 runs (104 atoms, 48 k-points, spin-polarised): 2.4 min (bands at 29 k-points) and 4.0 min (bands at 76 k-points) on 16 vCPUs (AMD EPYC).", "Together these used 8.7 vCPU-hours."]}}